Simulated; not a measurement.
{"formula": "BaPtAuAl5", "space_group": "Imm2", "property": "Mössbauer parameters", "of": {"nucleus": "197Au"}, "method": {"name": "r²SCAN", "program": "dft", "known_error": "Those of linear gold(I) were 11 to 38% too small, and those of square-planar gold(III) up to 1.9 mm/s off, most of all where the measured one is near zero."}, "notes": ["Spin–orbit coupling is left out, which can move the gradients at and beside Pt and Au. In our tests it moved some heavy elements' by next to nothing, and Bi's in Bi₂Se₃ by over half.", "The line was fitted to shifts from −1.47 to +2.45 mm/s, so one outside that range may be further off."], "values": {"sites": {"Au": {"isomer_shift_mm_per_s": null, "quadrupole_splitting_mm_per_s": -0.24, "Vzz_1e21_V_per_m2": -2.27, "asymmetry": 0.29, "Vzz_axis": "along b"}}}, "structure": {"cell": {"a": 4.229, "b": 7.369, "c": 10.335}, "sites": [["Ba", "2a", 0, 0, 0], ["Pt", "2b", 0, 0.5, 0.2303], ["Au", "2b", 0, 0.5, 0.7628], ["Al", "2b", 0, 0.5, 0], ["Al", "4d", 0, 0.1826, 0.6576], ["Al", "4d", 0, 0.1933, 0.3441]], "relaxed_in": "r²SCAN", "starting_structure": "a calculated one from the Open Quantum Materials Database"}, "ground_state": {"method": "r²SCAN", "program": "dft", "energy_above_hull_meV_per_atom": 0, "magnetic_order": "none"}, "notes_on_the_results": {"notes": ["The parameters are for atoms at rest. Velocities are for the γ ray of 77.3 keV. The splitting has the sign of eQVzz, for the ground level's tabulated quadrupole moment Q of +547 mb (Stone, IAEA, INDC(NDS)-0833, 2021).", "At Au the isomer shift comes out as +5.55 mm/s.", "At Au, a coarser mesh of k-points changes the quadrupole splitting by 0.02 mm/s.", "By Löwdin's projections in the DFT code, Au's d orbitals hold 9.50 electrons, and dxy + dx²−y² − (dxz + dyz)/2 − dz² is +0.02, with z along the axis of Vzz. These counts move charge from anions to cations, so they compare only between sites with like neighbours, and to about 0.03 electron. A positive imbalance makes Vzz more positive, but uneven p orbitals, which aren't counted, often outweigh it.", "The isomer shift is against a source in Pt, from the density at the nucleus by a straight line that is fitted to the measured shifts of 12 sites. It misses those by nearly a fifth of their range, so the shift isn't given as a value."]}, "run_times": {"this_property": ["r²SCAN single point with electric field gradients (8 atoms, 2,400 k-points): 97 s on 4 vCPUs (Intel Xeon).", "r²SCAN single point with electric field gradients on a coarser k-mesh as a check (8 atoms, 1,215 k-points): 83 s on 4 vCPUs (Intel Xeon).", "r²SCAN single point (8 atoms, 540 k-points): 21 s on 4 vCPUs (AMD EPYC).", "Together these used 13 vCPU-minutes."]}}